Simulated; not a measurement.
{"formula": "C17H16N2O", "space_group": "P1", "property": "band gap", "method": {"name": "HSE06, without phonons or spin–orbit coupling, but for the values that name the coupling", "program": "dft", "known_error": "In our tests on crystals of molecules or rare-gas atoms, HSE06's gap was 2 to 4.6 eV narrower than our G₀W₀'s and 3.8 narrower than one measured band gap, though 0.3 above one edge of absorption."}, "notes": ["Coordinates of k are in the reciprocal axes of the conventional cell."], "structure": {"cell": {"a": 4.947, "b": 5.539, "c": 11.633, "alpha": 84.39, "beta": 79.86, "gamma": 88.45}, "sites": [["C", "1a", 0, 0, 0], ["C", "1a", 0.014, 0.0221, 0.4619], ["C", "1a", 0.0214, 0.2329, 0.8115], ["C", "1a", 0.1747, 0.1659, 0.0302], ["C", "1a", 0.1951, 0.4002, 0.8426], ["C", "1a", 0.2326, 0.0613, 0.3528], ["C", "1a", 0.2721, 0.3654, 0.9522], ["C", "1a", 0.2968, 0.1649, 0.1404], ["C", "1a", 0.3843, 0.4322, 0.1368], ["C", "1a", 0.4402, 0.8651, 0.3462], ["C", "1a", 0.4586, 0.5141, 0.0057], ["C", "1a", 0.5822, 0.9619, 0.6515], ["C", "1a", 0.6039, 0.176, 0.5772], ["C", "1a", 0.7787, 0.7801, 0.6316], ["C", "1a", 0.8195, 0.2067, 0.4832], ["C", "1a", 0.9241, 0.0352, 0.8896], ["C", "1a", 0.9943, 0.8097, 0.5369], ["H", "1a", 0.0089, 0.9382, 0.2402], ["H", "1a", 0.0237, 0.4539, 0.2325], ["H", "1a", 0.1456, 0.6657, 0.5211], ["H", "1a", 0.2672, 0.5558, 0.7818], ["H", "1a", 0.3444, 0.2282, 0.3571], ["H", "1a", 0.4294, 0.7095, 0.9886], ["H", "1a", 0.483, 0.0489, 0.1319], ["H", "1a", 0.4139, 0.9406, 0.7251], ["H", "1a", 0.4529, 0.3201, 0.5929], ["H", "1a", 0.5557, 0.4521, 0.1831], ["H", "1a", 0.6745, 0.4706, 0.9734], ["H", "1a", 0.7642, 0.6138, 0.6898], ["H", "1a", 0.7895, 0.9073, 0.8639], ["H", "1a", 0.8331, 0.3734, 0.4254], ["H", "1a", 0.9294, 0.8424, 0.0596], ["H", "1a", 0.9616, 0.2543, 0.7257], ["O", "1a", 0.1551, 0.5703, 0.1876], ["N", "1a", 0.1041, 0.0948, 0.2479], ["N", "1a", 0.6032, 0.7118, 0.337]], "relaxed_in": "r²SCAN+rVV10", "starting_structure": "a measured one from the Crystallography Open Database"}, "values": {"band_gap_eV": 4.86, "gap_type": "indirect", "valence_top_at": "zone-boundary point k = (0.5, 0.5, 0)", "conduction_bottom_at": "Γ", "least_direct_gap_eV": 5.06, "least_direct_gap_at": "zone-boundary point k = (0.5, 0.5, 0)", "band_gap_with_spin_orbit_eV": 4.86}, "ground_state": {"method": "r²SCAN+rVV10", "program": "dft", "energy_above_hull_meV_per_atom": 194, "band_gap_eV": 4.06, "magnetic_order": "none"}, "notes_on_the_results": {"notes": ["Spin–orbit coupling doesn't change the gap in r²SCAN on this structure, and so is taken not to change HSE06's.", "The remaining notes are on the crystal's structure and ground state.", "Its volume ends 7% smaller than in the measured structure from which it began. The calculation leaves out thermal and zero-point expansion."]}, "run_times": {"this_property": ["HSE06 single point with band energies (36 atoms, 24 k-points, bands at 6 k-points): 26 s on 16 vCPUs (AMD EPYC).", "r²SCAN single point, 2 runs (36 atoms): 8 s (32 k-points) and 20 s (144 k-points) on 16 vCPUs (AMD EPYC).", "r²SCAN single point with band energies, 3 runs (36 atoms, 32 k-points): from 7 s (bands at 15 k-points) to 17 s (bands at 133 k-points) on 16 vCPUs (AMD EPYC), summing to 37 s.", "r²SCAN+SOC single point with band energies (36 atoms, 32 k-points, with a search for the band edges over many further k-points): 61 s on 16 vCPUs (AMD EPYC).", "Together these used 41 vCPU-minutes.", "Of these, the runs added for a study of the band edges with spin–orbit coupling (methods run: r²SCAN, r²SCAN+SOC) used 34 vCPU-minutes.", "A calculation may also rest on runs that weren't added for it."]}}